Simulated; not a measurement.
{"film": "RhSi", "face": "MnP-type RhSi(011)", "precursor": "RhCl3", "co_reactants": ["SiHCl3", "H2"], "about": "A calculated cycle of thermal atomic layer deposition (ALD), in growth on one face of the film itself, so it says nothing of nucleation on another material. Its values are calculated, and use a measurement only where they say so. The precursor and the process may never have been tried, and volatility wasn't calculated. * marks an adsorbed species, (g) a gas and (s) a solid. Formulas show which atoms are joined, and no multiple bonds.", "caveat": "In rev-vdW-DF2's tests of this slab with Cl, CO and an adatom, a finer k-mesh than the energies' moved an energy of adsorption by up to 0.02 eV (1.2%), and more held layers by 0.05 eV (3.8%), where the percentages are of those energies' mean size. The film is taken to be this form of the crystal, though it may grow in another, or be amorphous.", "series": ["Thermal ALD on MnP-type RhSi(011) with SiHCl3 and then H2, in which the metal's precursor changes", "Thermal ALD on MnP-type RhSi(011) from RhCl3, in which the co-reactant changes", "Thermal ALD from RhCl3 and SiHCl3 and then H2, in which the film or its face changes"], "conditions": "RhCl3 at 10 Pa for 2 s, then SiHCl3 at 100 Pa for 10 s, then H2 at 100 Pa for 10 s, each followed by 5 s in vacuum. Single RhCl3 units are in equilibrium with larger molecules, which are taken to land as such units with no barrier.", "method": {"slab": "The slab was cut from the crystal at rev-vdW-DF2's lattice (a = 5.570, b = 3.107, c = 6.393 Å), and is 7.0 Å thick, with its lowest 50% of atoms held and Si outermost. In rev-vdW-DF2 it had the lowest surface energy of 38 endings of 9 low-index faces that aren't polar, each in its smallest cell, at chemical potentials midway between those of the film's equilibria with its two neighbouring solids.", "dft": "Plane-wave PAW DFT in our DFT code. Each adsorbed fragment and each step was calculated alone on a slab about 11 to 14 Å wide. Learned potentials proposed poses and paths, and rev-vdW-DF2 gave the structures and the adsorbates' harmonic vibrations. r²SCAN+rVV10, optB88-vdW and RPBE are single points on those. optB88-vdW is close kin to rev-vdW-DF2, so their agreement shows little. RPBE has no dispersion, and can leave a molecule unbound on those structures, which acts as a false barrier to its landing, so its kinetics means little for bulky precursors.", "network": "The steps were listed by rule: the loss of each ligand, the scissions of small fragments, chosen transfers of H and of ligands, and the ways to volatile products. A step outside that list may be faster. A metal complex or silane that any of our cycles doses is taken only in the pose in which it lands, even where a step makes it on the face. Some have a form that is lower by 0.2 to about 2 eV, so such a step can be far too slow.", "rates": "Harmonic transition-state theory, on the adsorbates' own modes less a saddle's lowest, with those under 50 cm⁻¹ raised to that, and ideal gases with their full entropy. There's no tunnelling, and equivalent paths count once. Diffusion and a molecule's landing in its adsorbed state are assumed to have no barrier. An atom joins or leaves a solid, with no barrier, as a bare adatom. On a flat face a lone one usually lies well above the solid, so the last ligand may leave more easily at a real step or island. A metal atom can also do so with one of the face's O, as at a kink, and in a further run with one halogen. Either can give etching, which may or may not be real. Where DFT's layers of a compound film's own elements, or of Al or Zn, gather into islands, atoms also pass straight between those and the solids, which can speed etching as well as growth, though a step's values are a lone adatom's. Other atoms first have to leave theirs.", "simulation": "Our own mean-field rate equations, with 15 sites a nm² and nothing fitted to measurements, ran from the clean face for up to 100 cycles. Residues can go on building up for thousands, so even a growth that isn't marked as still changing may later fall, or stop. By-products never return, one with a metal, Si or B but no C or H leaves no faster than its vapour pressure in that functional allows (where it isn't also a reactant, and the calculated solids and 100 Pa of O2 can make it up; RPBE's is often many powers of ten above the others', and can give false etching), and the face keeps its structure. In a cycle, residues stay on top and block the face, and a solid that their chemical potentials favour is only noted. The precursor was also run by itself, on the steps that all its cycles on this face share, and once more with its metal's carbides, nitrides, oxides and phosphides free to grow and one atomic layer of the film within reach. Any carbon of its own can also become graphite, with no barrier, in a third such run, and in no other. In those three its own O, and its N except on a nitride, are crowded as its other fragments are. No other solid has a surface of its own, so the model can miss the growth of an oxide that ends a real window. The cycles ended sooner only where they repeated exactly, or were very slow to integrate. Any others are marked as still changing if their deposit varied by over 5% plus 0.005 atoms a nm² in the last 30, unless they swing. A swing's mean can depend on the time steps. The metal and each calculated compound of the film's two elements can grow, with no barrier to nucleation or to mixing, though a bare metal atom reaches a compound only through its pure solid, and one atomic layer of the earlier film can react in each cycle, or in the whole of a reactant's run by itself. Many windows rest on that depth. Si or B that nothing takes up stays adsorbed, so its dose limits itself by assumption. Bare foreign adatoms that are under 1e-20 a site name no solid, unless the face also holds islands of them, or bare carbon chains.", "crowding": "A fragment's binding weakens as in DFT's layers of it, or of one with the same two or more atoms other than H, and steeply beyond the densest, which a small cell can make too sharp for a large ligand. Any other, and NH3, is raised by the layer's spreading pressure times its van der Waals footprint, and if it's volatile by at most its binding. Any attraction in DFT's layers is left out, unless single atoms gather into islands. A gas with a calculated vapour pressure counts as volatile above 1e-4 Pa, a sharp switch that can itself start or stop the growth. Only this cycle's own layers lend their curves, so another cycle on this face may crowd the same fragment differently. A molecule that may lie on top of the layer takes almost no room, so one that evaporates slowly can pile up past a layer. A metal complex's saddle is raised as its reactants are, and any other by the mean of its two sides. There are no hydrogen bonds between unlike species, so NH3 and H2O are hindered too much. In 5678 of our rev-vdW-DF2 calculations of a fragment or a saddle in a layer of another, made after this rule was chosen, the mean rise was 0.52 eV, and 0.80 eV by this rule, whose mean error was 0.50 eV (77% of the rises' mean size). 40% of those layers were of O, CO, Cl or F, and 75% on pure metals. A full layer can jam, since a step's products need their whole size in it, which can give a false lack of growth. Growth can be very sensitive to those sizes: making one residue 7% smaller cut one cycle's a hundredfold, and giving fragments that differ only in H their own sizes, in place of one, moved some onsets by over 200 K, in several functionals alike. The model also assumes that H crowds only H, that bare metal atoms crowd only each other, that a co-reactant's own O, N, halogen, Si, B, Al or Zn species crowd only each other (but for O beside a halide or oxide precursor), and that all the rest crowd each other. In DFT's layers those groups do crowd each other. The assumption stands in for a real layer's defects and for reactions on top of it, so the groups' amounts can add up to more than a real face holds. One further run has a single group."}, "checks_against_measurements": ["This model missed our pass mark against published processes (70% of each outcome right, and temperatures within 50 K, better than guessing their median and 75% in order). So did an earlier version, whose cases guided its changes. It ran at its own doses, on flat faces, and is fitted to no case, but wasn't built blind to any. Growth counted, self-limited or not, at any temperature that the paper tried, unless one foreign solid stayed favoured. The figures are rev-vdW-DF2's. Its new cases are too few for a pass. Of 6 processes that grew the metal, it grew it in 3, but all of those are just old cases with one more dose. In 6 that grew an oxide or a nitride, it grew no metal, but nothing else either. For 7 precursors, its temperatures of decomposition were a mean 219 K from the published ones (42% of the absolute temperature; +162 K with its sign), or 120 K (23%; +40 K) if their carbon can become graphite, against 85 K for guessing their median. Many of the published ones are only upper bounds, and one is disputed. On the old cases, which are no test of the changes, it grew the metal in 19 of the 24 that did (RPBE in 4, and rev-vdW-DF2 in 2 if every adsorbate crowds every other), and wrongly in 3 of the 11 that didn't. It was off by 78 K (16%; +58 K) in 18 lowest reported temperatures of growth, against 47 K for guessing, and by 267 K (50%; +255 K) in 8 of decomposition, or 126 K (24%; +37 K) with graphite, against 86 K. Temperatures outside 50 to 650 °C count as those ends, and without graphite 9 of the 15 precursors didn't decompose below 650 °C. Most of the processes that grew the metal burn the ligands of Ru, Rh or Ir, and none confirms the model's growth from a chloride, or of a silicide or an aluminide.", "Against the tabulated enthalpies of 26 whole reactions of 12 precursors (halides, carbonyls and RuO₄), for each molecule of precursor, the mean absolute error was 1.57 eV (47% of the mean size) in rev-vdW-DF2, 1.59 (47%) in r²SCAN+rVV10, 1.94 (57%) in optB88-vdW and 1.76 (52%) in RPBE. Every one was too far uphill in every method, so the methods' spread doesn't show this error. VASP repeated three of them in all but RPBE, and was a further 0.05 to 0.36 eV uphill (2% to 13% of the error). In rev-vdW-DF2, 93 differences between them of over 0.3 eV (5.1 on average) were 15% off, and 95% had the right sign. So rev-vdW-DF2 missed our pass mark (0.5 eV and 15%). For 3 that burn two precursors' ligands, the mean absolute error was 5.53 eV (8.9% of the mean size) in rev-vdW-DF2, 4.46 (7.1%) in r²SCAN+rVV10, 5.67 (9.1%) in optB88-vdW and 4.88 (7.8%) in RPBE. So rev-vdW-DF2 missed our pass mark (the same).", "Against 15 barriers of small molecules on Ru, Rh, Ir and NiAl, derived from measurements (three are those of functionals that match molecular beams, one of them RPBE), the mean absolute error was 0.41 eV (46% of the mean size) in rev-vdW-DF2, 0.50 (55%) in r²SCAN+rVV10, 0.35 (39%) in optB88-vdW and 0.16 (18%) in RPBE. On average rev-vdW-DF2 put the 7 from the gas 0.56 eV (77%) too low, the 5 splittings on the surface 0.29 eV (31%) too low and the 3 recombinations 0.28 eV (22%) too high. In rev-vdW-DF2, 29 differences between them of over 0.2 eV (0.87 on average) were 58% off, and 86% had the right sign. So rev-vdW-DF2 missed our pass mark (0.2 eV and 25%, with differences under 50% off and 85% right in sign). RPBE met it. Trends between faces are barely tested. No measured case had a halogen, a precursor or a large ligand, or was on Mo or a silicide.", "Against 9 binding energies of H, O and small molecules on Ru, Rh and Ir, derived from measurements, the mean absolute error was 0.33 eV (29% of the mean size) in rev-vdW-DF2, 0.49 (43%) in r²SCAN+rVV10, 0.33 (29%) in optB88-vdW and 0.29 (25%) in RPBE. In rev-vdW-DF2, all of them were too strong. RPBE's error is mostly that of NH₃ and two alkanes, which it binds too weakly or not at all. In rev-vdW-DF2, 7 differences between them of over 0.2 eV (0.61 on average) were 25% off, and 100% had the right sign. So rev-vdW-DF2 missed our pass mark (0.2 eV and 25%, with differences under 50% off and 85% right in sign). Trends between faces are barely tested. No measured case had a halogen, a precursor or a large ligand, or was on Mo or a compound."], "this_network": {"fragments": 24, "steps": {"with a saddle": 27, "with no saddle on their lowest proposed path": 3, "with an estimated top": 2, "dropped, since a fragment of theirs falls apart by itself": 1}, "layers": 7}, "how_steps_are_given": "Each functional's list is the reaction energy and the barrier (electronic, in eV), and log10 of the rate constant per second at 200, 300 and 400 °C. All are for the bare face, and count from reactants that lie apart, so crowding changes them. A rate is the constant times each reactant's coverage, and a landing's is for one site at its dose's pressure. The bonds and the prefactor are rev-vdW-DF2's, and the prefactor goes with the electronic barrier at 300 °C. The lists of fastest steps rank only scissions, chosen transfers and desorption, and not additions or most other reverse steps, which may be faster.", "cycle": {"simulation": "rev-vdW-DF2's at 125 °C", "outcome": "self-limited growth, off the film's composition", "its last cycle's balance for each Rh atom, to two figures, without traces but with side reactions, which an endless supply of gas can make huge": "0.5 [RhCl3]2(g) + 1.4 H2(g) → Rh(s) + 0.14 Cl2(g) + 2.7 HCl(g)", "route": "One closed route along that cycle's net flows, for one unit of Rh. Others run beside it, so its net reaction needn't be the balance. On balance this route takes up no SiHCl3.", "net": {"reaction": "1/2 [RhCl3]2(g) + 3/2 H2(g) → Rh(s) + 3 HCl(g)", "electronic energy, and free energy at 200, 300 and 400 °C with each gas at 1 bar, in eV": {"rev-vdW-DF2": [-1.7, -2.31, -2.44, -2.56], "r²SCAN+rVV10": [-1.63, -2.24, -2.37, -2.49], "optB88-vdW": [-1.5, -2.11, -2.24, -2.36], "RPBE": [-1.59, -2.21, -2.33, -2.46]}, "agreement": "The functionals agree on the sign at 300 °C, where they differ by up to 0.20 eV, or 9% of its mean size.", "by_other_methods": {"about": "Enthalpy at 298 K, partly from measurement. The gases and the solid's free atoms are in each method, in Gaussians, with rev-vdW-DF2's vibrations. The atoms condense by their elements' measured enthalpies of sublimation (CRC Handbook, 2000), and a compound forms from its elements in rev-vdW-DF2. It has no spin–orbit coupling, whose lowering of a heavy atom would put deposition further downhill. No rate or simulation uses it. Against the tabulated enthalpies of 12 reductions of gaseous halides and oxides by H₂, the mean absolute error was 0.46 eV (20% of the mean size) in ωB97M-V, 0.55 (23%) in ωB97M(2) and 0.35 (15%) in CCSD(T). So ωB97M-V missed our pass mark (0.5 eV and 15%). On the 26 reactions by which the slabs' methods were checked, the mean absolute error was 0.72 eV (21% of the mean size) in ωB97M-V, 0.85 (25%) in ωB97M(2) and 0.32 (9.4%) in CCSD(T). On the 3 that burn ligands, the mean absolute error was 1.68 eV (2.7% of the mean size) in ωB97M-V, 1.68 (2.7%) in ωB97M(2) and 0.32 (2.1%) in CCSD(T) (on the 1 that gave a value). No scored case had Rh or Ir.", "enthalpy_at_25_°C_eV": {"CCSD(T)": -2.5, "ωB97M-V": -2.6, "ωB97M(2)": -2.28}}}, "doses": [{"dose": "RhCl3", "sum": "1/2 [RhCl3]2(g) → Rh(s) + 3 Cl*", "steps": [{"step": "[RhCl3]2(g) → 2 RhCl3*", "times": "1/2", "rev-vdW-DF2": [-7.67, 0.0, 3.6, 3.5, 3.3], "r²SCAN+rVV10": [-7.98, 0.0, 3.6, 3.5, 3.4], "optB88-vdW": [-7.77, 0.0, 3.6, 3.5, 3.3], "RPBE": [-5.51, 0.0, 2.7, 0.6, -0.9]}, {"step": "RhCl3* → RhCl2* + Cl*, with no saddle by assumption", "note": "Many starts of RhCl3* fell apart as they relaxed on the learned potential PET-MAD, so the simulation lets it split and rejoin with no saddle, beside any path that has one. DFT didn't test that.", "reaction_energy_eV": {"rev-vdW-DF2": -0.86, "r²SCAN+rVV10": -0.88, "optB88-vdW": -0.82, "RPBE": -0.81}}, {"step": "RhCl2* → RhCl* + Cl*", "note": "Its lowest proposed path had no saddle. Any further barrier is the height of a pose on that path over the lowest one.", "rev-vdW-DF2": [-0.42, 0.0, 13.0, 13.1, 13.1], "r²SCAN+rVV10": [-0.45, 0.0, 13.0, 13.1, 13.1], "optB88-vdW": [-0.46, 0.0, 13.0, 13.1, 13.1], "RPBE": [-0.67, 0.0, 13.0, 13.1, 13.1], "log10_prefactor": 13.1}, {"step": "RhCl* → Rh* + Cl*", "rev-vdW-DF2": [0.05, 0.26, 9.7, 10.2, 10.5], "r²SCAN+rVV10": [0.08, 0.34, 8.9, 9.5, 10.0], "optB88-vdW": [0.02, 0.26, 9.7, 10.2, 10.5], "RPBE": [-0.12, 0.24, 10.0, 10.4, 10.7], "bonds_at_the_saddle": "Rh–Cl 2.38 Å", "log10_prefactor": 12.5}, {"step": "Rh* → Rh(s)", "reaction_energy_eV": {"rev-vdW-DF2": -0.7, "r²SCAN+rVV10": -0.77, "optB88-vdW": -0.65, "RPBE": -0.54}}]}, {"dose": "H2", "sum": "3/2 H2(g) + 3 Cl* → 3 HCl(g)", "steps": [{"step": "H2(g) → H2*", "times": "3/2", "rev-vdW-DF2": [-0.05, 0.0, 5.8, 5.7, 5.7], "r²SCAN+rVV10": [-0.05, 0.0, 5.8, 5.7, 5.7], "optB88-vdW": [-0.07, 0.0, 5.8, 5.7, 5.7], "RPBE": [0.01, 0.01, 5.8, 5.7, 5.7]}, {"step": "H2* → 2 H*", "times": "3/2", "note": "Its top is the highest of several saddles.", "rev-vdW-DF2": [-0.52, 0.21, 8.6, 8.8, 9.0], "r²SCAN+rVV10": [-0.69, 0.15, 9.3, 9.4, 9.5], "optB88-vdW": [-0.55, 0.32, 7.4, 7.8, 8.1], "RPBE": [-0.46, 0.39, 6.7, 7.3, 7.7], "bonds_at_the_saddle": "H–H 1.30 Å", "log10_prefactor": 10.7}, {"step": "Cl* + H* → HCl*", "times": "3", "rev-vdW-DF2": [1.31, 1.39, -1.0, 1.5, 3.3], "r²SCAN+rVV10": [1.46, 1.57, -2.9, -0.1, 1.9], "optB88-vdW": [1.38, 1.49, -2.1, 0.6, 2.5], "RPBE": [1.33, 1.46, -1.7, 0.9, 2.8], "bonds_at_the_saddle": "Cl–H 1.41 Å", "log10_prefactor": 13.8}, {"step": "HCl* → HCl(g)", "times": "3", "rev-vdW-DF2": [0.34, 0.34, 10.8, 11.3, 11.7], "r²SCAN+rVV10": [0.37, 0.37, 10.4, 11.0, 11.4], "optB88-vdW": [0.37, 0.37, 10.4, 11.0, 11.4], "RPBE": [-0.01, 0.0, 13.0, 13.1, 13.1], "log10_prefactor": 14.3}]}]}, "competing_reactions": {"fastest_steps_of_each_reactant_and_ligand": {"RhCl3*": [{"step": "RhCl3* → RhCl2* + Cl*, with no saddle by assumption", "values": "as above"}, {"step": "RhCl3* + Si* → RhCl2* + SiCl*", "rev-vdW-DF2": [-0.52, 0.21, 10.5, 10.9, 11.2], "r²SCAN+rVV10": [-0.53, 0.28, 9.8, 10.3, 10.6], "optB88-vdW": [-0.44, 0.24, 10.1, 10.6, 10.9], "RPBE": [-0.53, 0.28, 9.8, 10.3, 10.6], "bonds_at_the_saddle": "Rh–Cl 2.43 Å, Cl–Si 2.49 Å", "log10_prefactor": 12.7}, {"step": "RhCl3* → RhCl2* + Cl*", "rev-vdW-DF2": [-0.86, 8.8, 9.5, 10.1], "r²SCAN+rVV10": [-0.88, 0.46, 8.0, 8.9, 9.5], "optB88-vdW": [-0.82, 0.39, 8.7, 9.5, 10.0], "RPBE": [-0.81, 0.5, 7.6, 8.5, 9.2], "bonds_at_the_saddle": "Rh–Cl 4.15 Å", "log10_prefactor": 12.9}, {"step": "RhCl3* → RhCl3(g)", "rev-vdW-DF2": [4.79, 4.79, -32.0, -23.3, -17.2], "r²SCAN+rVV10": [4.97, 4.97, -33.8, -24.8, -18.5], "optB88-vdW": [4.83, 4.83, -32.4, -23.7, -17.5], "RPBE": [3.38, 3.38, -17.0, -10.9, -6.6], "log10_prefactor": 18.9}], "SiHCl3*": [{"step": "SiHCl3* → SiHCl3(g)", "rev-vdW-DF2": [0.49, 0.49, 11.1, 11.9, 12.4], "r²SCAN+rVV10": [0.55, 0.55, 10.5, 11.4, 11.9], "optB88-vdW": [0.58, 0.58, 10.2, 11.1, 11.7], "RPBE": [-0.23, 0.0, 13.0, 13.1, 13.1], "log10_prefactor": 16.2}, {"step": "SiHCl3* → SiCl3* + H*", "rev-vdW-DF2": [-0.98, 0.04, 11.8, 11.8, 11.9], "r²SCAN+rVV10": [-1.07, 0.04, 11.7, 11.8, 11.8], "optB88-vdW": [-0.94, 0.08, 11.4, 11.5, 11.6], "RPBE": [-0.59, 0.14, 10.7, 10.9, 11.1], "bonds_at_the_saddle": "Si–H 1.56 Å", "log10_prefactor": 12.2}, {"step": "SiHCl3* → SiHCl2* + Cl*", "note": "Its top isn't a converged saddle, but is held where a learned potential's was.", "rev-vdW-DF2": [-1.49, 0.16, 10.7, 11.0, 11.2], "r²SCAN+rVV10": [-1.59, 0.19, 10.4, 10.7, 10.9], "optB88-vdW": [-1.37, 0.19, 10.4, 10.7, 10.9], "RPBE": [-1.2, 0.28, 9.4, 9.9, 10.3], "log10_prefactor": 12.3}], "H2*": [{"step": "H2* → H2(g)", "rev-vdW-DF2": [0.05, 0.05, 11.7, 11.7, 11.6], "r²SCAN+rVV10": [0.05, 0.05, 11.7, 11.7, 11.6], "optB88-vdW": [0.07, 0.07, 11.6, 11.5, 11.5], "RPBE": [-0.01, 0.0, 12.4, 12.3, 12.1], "log10_prefactor": 12.2}, {"step": "H2* → 2 H*", "values": "as above"}, {"step": "H2* + Cl* → HCl* + H*", "rev-vdW-DF2": [0.79, 1.01, -0.4, 1.3, 2.5], "r²SCAN+rVV10": [0.77, 1.01, -0.4, 1.3, 2.5], "optB88-vdW": [0.82, 1.09, -1.3, 0.6, 1.9], "RPBE": [0.87, 1.13, -1.7, 0.3, 1.6], "bonds_at_the_saddle": "H–H 1.14 Å, H–Cl 1.49 Å", "log10_prefactor": 10.2}]}, "the_precursor_alone": {"about": "One dose and purge of the precursor on the clean face at 400 °C, in rev-vdW-DF2's simulation.", "gases_given_off_less_taken_up_per_nm2": {"Cl2(g)": 55000, "RhCl3(g)": -16000, "[RhCl3]2(g)": -10000, "SiCl4(g)": 6.7, "Cl(g)": 0.13}, "left_on_each_nm2": {"Cl*": 9.2, "SiCl3*": 0.24, "Rh*": 0.094}, "doubt": "For its gases to leave at 400 °C, the model's crowding has to weaken their binding: Cl2's by at least 2.2 eV. On a real face they may stay, or react in another way.", "one_of_its_routes": "RhCl3(g) → Rh(s) + 3/2 Cl2(g)", "steps": [{"step": "RhCl3(g) → RhCl3*", "rev-vdW-DF2": [-4.79, 0.0, 0.6, 2.3, 3.3], "r²SCAN+rVV10": [-4.97, 0.0, 0.4, 2.1, 3.2], "optB88-vdW": [-4.83, 0.0, 0.7, 2.3, 3.3], "RPBE": [-3.38, 0.0, 3.7, 3.7, 3.7]}, {"step": "RhCl3* → RhCl2* + Cl*, with no saddle by assumption", "values": "as above"}, {"step": "RhCl2* → RhCl* + Cl*", "values": "as above"}, {"step": "RhCl* → Rh* + Cl*", "values": "as above"}, {"step": "2 Cl* → Cl2(g)", "times": "3/2", "note": "No minimum was found for Cl2*, whose pieces stand for it.", "rev-vdW-DF2": [4.43, 4.43, -31.4, -23.3, -17.6], "r²SCAN+rVV10": [4.84, 4.84, -35.8, -26.9, -20.7], "optB88-vdW": [4.54, 4.54, -32.5, -24.2, -18.4], "RPBE": [4.0, 4.0, -26.8, -19.5, -14.4], "log10_prefactor": 15.7}, {"step": "Rh* → Rh(s)", "values": "as above"}]}, "by_thermodynamics": {"about": "Each reactant's most favourable overall reaction by itself or with the film, whatever its rate, among the calculated solids and this network's gases, by rev-vdW-DF2's free energy at 300 °C.", "RhCl3": {"reaction": "27/4 RhSi(s) + [RhCl3]2(g) → 7/4 Rh5Si3(s) + 3/2 SiCl4(g)", "electronic energy, and free energy at 200, 300 and 400 °C with each gas at 1 bar, in eV": {"rev-vdW-DF2": [-7.29, -7.53, -7.58, -7.62], "r²SCAN+rVV10": [-7.41, -7.65, -7.7, -7.74], "optB88-vdW": [-7.13, -7.37, -7.42, -7.46], "RPBE": [-6.87, -7.11, -7.16, -7.2]}, "agreement": "The functionals agree on the sign at 300 °C, where they differ by up to 0.54 eV, or 7% of its mean size."}, "SiHCl3": {"reaction": "3/4 RhSi(s) + SiHCl3(g) → 1/4 Rh3Si4(s) + 3/4 SiCl4(g) + 1/2 H2(g)", "electronic energy, and free energy at 200, 300 and 400 °C with each gas at 1 bar, in eV": {"rev-vdW-DF2": [-0.01, -0.08, -0.09, -0.1], "r²SCAN+rVV10": [-0.02, -0.09, -0.1, -0.11], "optB88-vdW": [0.02, -0.05, -0.06, -0.07], "RPBE": [0.06, -0.01, -0.02, -0.03]}, "agreement": "The functionals agree on the sign at 300 °C, where they differ by up to 0.08 eV."}, "H2": "none"}, "decomposition_in_the_gas": {"method": "Single points in Gaussian bases in our DFT code, on PBE0-D3(BJ) structures, for the single steps that a search with the learned potential OrbMol-v2 found likeliest. Saddles have transition-state theory's rates, and bonds that break without one a ceiling, from rejoining at every collision. The rates are for 10 Pa of the vapour in 100 Pa of N2, and are forward ones alone, so less is lost where the products rejoin. Surfaces, chains and routes of several steps aren't counted, and can be far faster. Against 5 measured rates of silanes' and aluminium alkyls' eliminations at high pressure, the rates were off by a mean factor of 18.1 in ωB97M-V, 19.8 in PBE0-D3(BJ) and 86.0 in r²SCAN-D4. As free-energy barriers, in ωB97M-V, 8 differences between them of over 0.2 eV (0.68 on average) were 29% off, and 100% had the right sign. So ωB97M-V missed our pass mark (tenfold, with differences under 50% off and 85% right in sign). No transition metal's rate was checked, nor the slowing at low pressure. These rates aren't in the simulation.", "RhCl3": {"fastest_at_400_°C": "RhCl3 → RhCl2 + Cl", "doubts": ["These are the rates of the route through single RhCl3 alone, and neither the vapour's rate nor a ceiling on it: at 300 °C it's mostly oligomers, which may decompose far faster by themselves.", "Some of these results are doubtful; see the notes after them."], "log10 of the calculated channels' forward rate per second at 200, 300 and 400 °C": {"ωB97M-V": [-12.2, -7.0, -3.5], "PBE0-D3(BJ)": [-12.3, -7.2, -3.6], "r²SCAN-D4": [-15.4, -9.7, -5.8], "ωB97M(2)": [-15.4, -9.7, -5.7], "CCSD(T)": [-13.5, -8.1, -4.4]}, "notes_on_the_results": {"doubts": ["The splitting of Rh2Cl6 isn't counted as decomposition. In ωB97M-V, under 0.1% of the formula units in 10 Pa are single RhCl3 at 100 °C, and 17.1% at 400 °C. The total lacks their reactions with each other, and the oligomers' own channels.", "The fastest channel, RhCl3 → RhCl2 + Cl, needs a change of spin, so its real rate may be lower by many powers of ten."]}}, "SiHCl3": {"fastest_at_400_°C": "SiHCl3 → SiCl2 + HCl", "log10 of the calculated channels' forward rate per second at 200, 300 and 400 °C": {"ωB97M-V": [-18.0, -12.5, -8.6], "PBE0-D3(BJ)": [-16.2, -11.0, -7.4], "r²SCAN-D4": [-15.6, -10.5, -7.0], "ωB97M(2)": [-18.8, -13.1, -9.2], "CCSD(T)": [-18.4, -12.8, -8.9]}}, "H2": {"fastest_at_400_°C": "H2 → 2 H", "log10 of a ceiling on the calculated channels' forward rate per second at 200, 300 and 400 °C": {"ωB97M-V": [-39.8, -31.6, -25.8], "PBE0-D3(BJ)": [-38.0, -30.1, -24.5], "r²SCAN-D4": [-39.4, -31.3, -25.6], "ωB97M(2)": [-39.8, -31.6, -25.8], "CCSD(T)": [-40.2, -31.9, -26.1]}}}}, "simulated_growth": {"about": "Simulated every 25 °C. Growth is the metal's atoms a nm² in the last cycle, and counts from 0.15. It's unlimited, as in chemical vapour deposition, if it's over 30 or if a dose of the precursor by itself still deposits over a quarter as much after 200 to 1,900 s of it, on the shared steps, which lack any traps or routes that this cycle's add. That deposit may then still be changing, by tenfold or more. What one reactant deposits otherwise is named at about that share, and etching is a net loss of the metal. Such rates assume an endless supply of gas. Self-limited growth needn't be saturated, since the cycle may clear the residues that stop a reactant by itself. A window is where growth is self-limited, the metal's share of the deposit is within 9 at.% of the film's, the precursor doesn't go on depositing with its residues, and no foreign solid is named. One is named only if it's favoured at the end of every dose (in unlimited growth, of the precursor's), among the elements and the incomplete set of compounds, nearly all binary, that were calculated. The face also has to hold over one atom a nm² of each of its foreign elements, even if only in whole ligands, so a solid may be favoured within a window too. Of several, the one that gains most for each of its atoms is named, though another may be more stable. All four functionals put every checked deposition from a halide, a carbonyl or RuO4 too far uphill, by about half of its enthalpy's mean size, so a lack of growth, or etching, may be false even where they agree.", "doubt": "Any metal from the precursor by itself grows at this compound face's rates, though it would soon cover the face, so such growth may be false. In rev-vdW-DF2, if it is as volatile as RhI3, RhCl3's dose is over 10,000 times its vapour pressure at 50 to 575 °C, so it would probably just condense there. The model doesn't let it, so any growth there may be false. Near or below the simulated amounts of Cl*, DFT's layers rebuild the face or react, so their saturation is unsure, and a real face may go on reacting.", "rev-vdW-DF2": {"°C": [100, 150, 200, 250, 300, 350, 400], "Rh in a cycle": [0.48, 2.1, 18, 210, 1700, 9300, 37000], "Si in a cycle": [0, 0, 1.3, 1.4, 2.4, 7.9, 33], "Rh from the precursor alone": [0.013, 0.68, 16, 200, 1700, 9300, 37000], "at_75_°C_where_the_cycles_give_no_growth": {"left_on_each_nm2": {"Cl*": 9.8, "SiCl3*": 3.3}, "most_limiting_step": "Cl* + H* → HCl*, in the dose and purge of H2. Its barrier on the bare face is 1.39 eV. Made ten times faster both ways, it raises the growth a few cycles later from 0.1 to 0.75, the most of 5 tried that pile up no residue. Over the last 20 of 200 more cycles the mean growth is 0.75 with that haste, and 0.1 without."}}, "r²SCAN+rVV10": {"°C": [100, 150, 200, 250, 300, 350, 400], "Rh in a cycle": [0.056, 0.84, 1.7, 3.8, 28, 210, 1200], "Si in a cycle": [0, 0, 0, 0.51, 0.56, 1.2, 5.7], "Rh from the precursor alone": [0, 0, 0.097, 2.1, 26, 210, 1200], "at_100_°C_where_the_cycles_give_no_growth": {"left_on_each_nm2": {"Cl*": 9.9, "SiCl3*": 3.3}, "most_limiting_step": "Cl* + H* → HCl*, in the dose and purge of H2. Its barrier on the bare face is 1.57 eV. Made ten times faster both ways, it raises the growth a few cycles later from 0.056 to 0.4, the most of 5 tried that pile up no residue. Over the last 20 of 200 more cycles the mean growth is 0.4 with that haste, and 0.056 without."}}, "optB88-vdW": {"°C": [100, 150, 200, 250, 300, 350, 400], "Rh in a cycle": [0.08, 1.1, 7.0, 78, 690, 4300, 18000], "Si in a cycle": [0, 0, 0.009, 0.14, 0.27, 3.3, 21], "Rh from the precursor alone": [0, 0.2, 5.3, 77, 690, 4300, 18000], "at_100_°C_where_the_cycles_give_no_growth": {"left_on_each_nm2": {"Cl*": 9.9, "SiCl3*": 3.2}, "most_limiting_step": "Cl* + H* → HCl*, in the dose and purge of H2. Its barrier on the bare face is 1.49 eV. Made ten times faster both ways, it raises the growth a few cycles later from 0.08 to 0.57, the most of 6 tried that pile up no residue. Over the last 20 of 200 more cycles the mean growth is 0.57 with that haste, and 0.08 without."}}, "RPBE": {"outcomes": {"50 °C": "self-limited growth, off the film's composition", "75 to 650 °C": "unlimited growth, off the film's composition"}, "°C": [100, 150, 200, 250, 300, 350, 400], "Rh in a cycle": [4.5, 90, 830, 3700, 10000, 19000, 28000], "Si in a cycle": [0, 0, 0.028, 0.035, 0.012, 0.046, 0.18], "Rh from the precursor alone": [3.7, 89, 830, 3700, 10000, 19000, 28000]}, "rev-vdW-DF2, if every adsorbate crowds every other": {"50 to 125 °C": "no growth of RhSi", "150 to 650 °C": "unlimited growth, off the film's composition"}, "rev-vdW-DF2, if a metal atom can join or leave the film with one halogen, as at a kink": {"50 to 75 °C": "no growth of RhSi", "100 to 650 °C": "unlimited growth, off the film's composition"}}, "one_simulated_cycle": {"about": "Cycle 100 of rev-vdW-DF2's simulation at 125 °C, on each nm². Only the largest amounts are given.", "doses": [{"dose": "RhCl3", "gases_given_off_less_taken_up": {"[RhCl3]2(g)": -0.55, "Cl2(g)": 0.15}, "left_after_its_purge": {"Cl*": 10, "SiCl3*": 2.7}, "change_in_solids": {"Rh(s)": 1.1}}, {"dose": "SiHCl3", "gases_given_off_less_taken_up": {"SiHCl3(g)": -0.63, "H2(g)": 0.3, "HCl(g)": 0.022}, "left_after_its_purge": {"Cl*": 10, "SiCl3*": 3.3}, "change_in_solids": {}}, {"dose": "H2", "gases_given_off_less_taken_up": {"HCl(g)": 3.0, "H2(g)": -1.8, "SiHCl3(g)": 0.63}, "left_after_its_purge": {"Cl*": 7.6, "SiCl3*": 2.2, "SiCl2*": 0.48}, "change_in_solids": {}}]}, "simulated_window_up_to_400_°C": {"rev-vdW-DF2": "none", "r²SCAN+rVV10": "none", "optB88-vdW": "none", "RPBE": "none", "agreement": "No functional has one.", "rev-vdW-DF2, if every adsorbate crowds every other": "none", "rev-vdW-DF2, if a metal atom can join or leave the film with one halogen, as at a kink": "none", "self-limited growth, without the window's other conditions": {"rev-vdW-DF2": "100 to 125 °C", "r²SCAN+rVV10": "125 to 225 °C", "optB88-vdW": "125 to 150 °C", "RPBE": "50 °C"}}}